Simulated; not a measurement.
{"formula": "ZrPt2Zn2", "space_group": "I4/mmm", "property": "orbital make-up of the electronic states", "method": {"name": "r²SCAN, with Löwdin's projections of the states", "program": "our DFT code", "known_error": "In our tests on 61 crystals, our DFT code and VASP agreed within 0.05 eV on a centre and 1 point on a share nine times in ten, but another choice of orbitals often changes a share by 10 to 60% of itself, and typically moves a centre by 0.1 eV, or by 0.3 for an early metal's d and 0.7 for a metal's p."}, "notes": ["Our DFT code projects the states on free atoms' orbitals, made orthogonal by Löwdin's method, and our own script averages over energy, so counts and shares are approximate.", "A shell's centre is the mean energy of the middle 80% of its filled states, over all its element's atoms, and its marks are the means around their 10% and 90% points. Its count includes its share of the bonds, so a formally empty shell has one too.", "In our tests against measurement (in arXiv:1505.05245 and arXiv:2007.11150), r²SCAN put the d states of Zn and Cd 1.6 to 3.2 eV too high.", "Energies are from the Fermi level, and states are counted down to −12 eV, or −17 for Zr 4d and Zn 3d. A shell may have gaps between its marks, so its centre is a mean and needn't be a level. Weight in a distant band can pull a mark far out, and the centre too.", "Densities of states are of both spins, and are converged to about 5%, except beside narrow peaks and in dips. Those at the Fermi level are averaged over about 0.1 eV, so beside a steep edge they take in its tail.", "These states are calculated without spin–orbit coupling, which would split Pt 5d."], "caution": "Some of these results are doubtful; see the notes after them.", "values": {"filled_shells": {"Zr 4d": {"electrons_per_atom": 2.9, "centre_eV": -3.15, "lower_mark_eV": -5.6, "upper_mark_eV": -0.4}, "Pt 5d": {"electrons_per_atom": 9.1, "centre_eV": -3.77, "lower_mark_eV": -5.5, "upper_mark_eV": -2.2}, "Zn 3d": {"electrons_per_atom": 10.0, "centre_eV": -7.6, "lower_mark_eV": -8.2, "upper_mark_eV": -6.7}}, "states_at_the_fermi_level_per_eV_per_atom": 0.41, "mean_states_per_eV_per_atom_in_ranges_from_the_fermi_level": {"−1.5 to 0 eV": 0.36, "−0.3 to 0 eV": 0.4, "0 to 0.3 eV": 0.4, "0 to 1.5 eV": 0.53}, "shares_at_the_fermi_level_percent": {"Zr 4d": 34, "Pt 5d": 18, "Zn 3d": 1, "the rest": 48}, "states_at_the_fermi_level_per_eV_per_atom_of_its_element": {"Zr 4d": 0.69, "Pt 5d": 0.18, "Zn 3d": 0.006}}, "structure": {"cell": {"a": 3.575, "c": 13.122}, "sites": [["Zr", "2a", 0, 0, 0], ["Pt", "4e", 0, 0, 0.3974], ["Zn", "4d", 0, 0.5, 0.25]], "relaxed_in": "r²SCAN", "starting_structure": "a calculated one from the Alexandria database"}, "ground_state": {"method": "r²SCAN", "program": "our DFT code", "energy_above_hull_meV_per_atom": 80, "magnetic_order": "none"}, "notes_on_the_results": {"notes": ["Within 1.5 eV of the Fermi level the density of states, per eV and atom and averaged over about 0.1 eV, is highest (0.97) at +1.35 eV. Within 1.5 eV of the Fermi level it is lowest (0.29) at −1.35 eV.", "The rest of the states lies in shells that aren't named, such as most elements' outer s, or in no orbital, as between the atoms. At the Fermi level it is so large that the named shells are a poor description. Most metals' empty p shells aren't projected on, so their neighbours' counts and shares take in part of that weight.", "The remaining notes are on the crystal's structure and ground state.", "Another structure of this formula, one from Alexandria in space group P2_1/m, lies 54 meV per atom below the crystal."]}, "run_times": {"this_property": ["Our DFT code, r²SCAN single point with density of states (5 atoms, 10×10×10 k-mesh, 19×19×19 k-mesh for the density of states): 14 s on 16 vCPUs (Intel Xeon)."]}}